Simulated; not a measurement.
{"formula": "Ra2Cu(PO4)2", "space_group": "C2/m", "property": "orbital make-up of the electronic states", "method": {"name": "r²SCAN+U (U = 3 eV on Cu), with Löwdin's projections of the states", "program": "our DFT code", "known_error": "In our tests on eleven compounds of Cr to Ni, VASP's U, which acts on other orbitals than our DFT code's, gave the d states 1 to 9 points more of the valence edge, in one made the lowest empty state another band's, and moved the d states' centre up by up to 0.4 eV and the anion's p down by up to 0.6 in the five where those were compared, while another choice of orbitals often changes a share by 10 to 60% of itself."}, "notes": ["Our DFT code projects the states on free atoms' orbitals, made orthogonal by Löwdin's method, and our own script averages over energy, so counts and shares are approximate.", "A shell's centre is the mean energy of the middle 80% of its filled states, over all its element's atoms, and its marks are the means around their 10% and 90% points. Its count includes its share of the bonds, so a formally empty shell has one too.", "What a shell has below the lowest energy that is counted, as in the 2s bands of N, O and F, is left out, so its count can be short.", "Energies are from the valence-band top, and states are counted down to −12 eV. A shell may have gaps between its marks, so its centre is a mean and needn't be a level. Weight in a distant band can pull a mark far out, and the centre too.", "The U lowers the filled states of the shell that it acts on and raises the empty ones, so these figures depend on its size.", "The shares of the highest filled and the lowest empty state are means over any states that are degenerate with them. Those within 0.3 eV can differ, since a flatter band nearby can outweigh that state.", "The rest of the states lies in shells that aren't named, such as most elements' outer s, or in no orbital, as between the atoms. Most metals' empty p shells aren't projected on, so their neighbours' counts and shares take in part of that weight.", "The empty d shell of Ra is projected on for the shares, and not for the counts.", "The d shell of Ra is wide enough to take in part of the neighbours' states, so its weight in the filled states can be too high.", "The values leave out spin–orbit coupling.", "The remaining notes are on the crystal's structure and ground state.", "Nearly all the compounds of Ra from which the hull is built are copies of like elements' compounds, so a missing competing phase is likelier than usual.", "In our tests on ten oxides and oxychlorides of divalent Cu, the gap in r²SCAN with a U missed measured ones by 0.4 eV on average, and was from 1.0 too narrow to 0.4 too wide.", "r²SCAN+U can choose the wrong magnetic order, or give one to a crystal that really has none."], "caution": "The crystal's structure or ground state is in some doubt; see the notes after the results.", "structure": {"cell": {"a": 12.573, "b": 5.175, "c": 7.048, "beta": 105.47}, "sites": [["Ra", "4i", 0.3255, 0, 0.2851], ["Cu", "2a", 0, 0, 0], ["P", "4i", 0.3716, 0, 0.8013], ["O", "4i", 0.253, 0, 0.6653], ["O", "4i", 0.4548, 0, 0.6801], ["O", "8j", 0.1176, 0.2568, 0.0634]], "relaxed_in": "r²SCAN+U (U = 3 eV on Cu)", "starting_structure": "a guess, made by putting other elements into another crystal's structure, with its cell estimated from like compounds, by learned potentials and a fit to DFT's volumes"}, "values": {"filled_shells": {"Cu 3d": {"electrons_per_atom": 9.2, "centre_eV": -3.34, "lower_mark_eV": -5.4, "upper_mark_eV": -1.7}, "P 3p": {"electrons_per_atom": 1.1, "centre_eV": -4.69, "lower_mark_eV": -6.4, "upper_mark_eV": -2.6}, "O 2p": {"electrons_per_atom": 5.1, "centre_eV": -2.54, "lower_mark_eV": -6.2, "upper_mark_eV": -0.5}}, "shares_within_0.3_eV_of_the_valence_band_top_percent": {"O 2p": 87, "Cu 3d": 9, "Ra 6d": 1, "the rest": 3}, "shares_within_0.3_eV_of_the_conduction_band_bottom_percent": {"Cu 3d": 66, "O 2p": 26, "P 3p": 1, "Ra 6d": 1, "the rest": 6}, "shares_of_the_highest_filled_state_percent": {"O 2p": 85, "Cu 3d": 11, "the rest": 3}, "shares_of_the_lowest_empty_state_percent": {"Cu 3d": 67, "O 2p": 25, "P 3p": 1, "Ra 6d": 1, "the rest": 6}}, "ground_state": {"method": "r²SCAN+U", "program": "our DFT code", "energy_above_hull_meV_per_atom": 0, "magnetic_order": "antiferromagnetic"}, "notes_on_the_results": {"notes": ["The remaining notes are on the crystal's structure and ground state.", "The electrons with a U may settle in several states, and this is the lowest that a search found in this cell."]}, "run_times": {"this_property": ["Our DFT code, r²SCAN+U single point with density of states, 2 runs (26 atoms, 48 k-points, 504-point k-mesh for the density of states, spin-polarised): 2.4 to 5.8 min each on 16 vCPUs (Intel Xeon).", "Of these, the runs added for the analysis of the shells (methods run: r²SCAN+U) used 92 vCPU-minutes.", "Of these, the runs added for the analysis of the band edges (methods run: r²SCAN+U) used 39 vCPU-minutes.", "A calculation may also rest on runs that weren't added for it."]}}